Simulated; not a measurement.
{"formula": "Co2MnSn", "space_group": "Fm-3m", "property": "surface energy and work function", "of": {"face": "(1 1 1)", "termination": "half a plane of Mn, with Co at 0.86 Å beneath it as cut"}, "method": {"name": "r²SCAN on a slab", "program": "dft", "known_error": "In our r²SCAN tests on four faces of Fe and Ni, work functions were 0.25 to 1.0 eV too low, and Fe's mean surface energy matched measurement; other magnets' are untested."}, "notes": ["The slab was started in the crystal's magnetic order, and no other was tried at the face.", "The surface stress is rough: in our test on one face of a metal, it went from 0.8 to 1.9 N/m with the mesh and the thickness.", "The moments are sizes, for each element's outermost atoms, however deep those lie. Each is within a sphere whose radius is about 0.4 of its atom's shortest bond, so a change in that bond at the face changes the value by that alone.", "The cut leaves half of one plane on each side, and a face that ends in a whole plane can have very different values.", "The cut breaks 26.1 Co–Mn (2.58 Å), 19.6 Co–Co (2.98 Å), 19.6 Mn–Sn (2.98 Å) and 13.0 Co–Sn (2.58 Å) bonds per nm², for the two new faces together.", "The slab is bare and stoichiometric. A learned potential (PET-OMat) chose its cut and starting positions, from which r²SCAN relaxed it. A reconstruction may have been missed, and no other thickness was tried.", "The values leave out spin–orbit coupling.", "The remaining notes are on the crystal's structure and ground state.", "A non-collinear magnetic order, of which none was calculated, may be lower.", "r²SCAN can give a metal moments that are too large, or that the real one lacks, and can choose the wrong order."], "structure": {"cell": {"a": 5.951}, "sites": [["Co", "8c", 0.25, 0.25, 0.25], ["Mn", "4a", 0, 0, 0], ["Sn", "4b", 0.5, 0.5, 0.5]], "relaxed_in": "r²SCAN", "starting_structure": "a measured one from the Crystallography Open Database", "slab": {"atoms": 24, "thickness_A": 10.3, "surface_cell": {"a": 4.21, "b": 7.29, "gamma": 90.0}}}, "values": {"surface_energy_J_per_m2": 2.2, "work_function_eV": 3.98, "tensile_surface_stress_averaged_over_directions_N_per_m": -0.7, "outer_atoms_move_out_from_slab_middle_A": {"Mn": -0.17}, "moment_within_spheres_of_topmost_atoms_μB": {"Mn": 3.83, "Co": 1.52}, "their_moment_within_spheres_in_the_crystal_μB": {"Mn": 3.4, "Co": 1.06}}, "ground_state": {"method": "r²SCAN", "program": "dft", "energy_above_hull_meV_per_atom": 0, "magnetic_order": "ferromagnetic"}, "notes_on_the_results": {"notes": ["Another cut of this face gives 2.15 J/m², as the mean of its two sides.", "Another cut of this face gives 1.97 J/m², as the mean of its two sides."]}, "run_times": {"this_property": ["The learned potential PET-OMat, first guess at the structure, which DFT may not use (4 atoms): 10 s on 4 vCPUs (Intel Xeon).", "The learned potential PET-OMat, screening and relaxations of candidate slabs, 3 runs (at most 96 atoms): from 13 s (1 face) to 58 s (7 faces) on 16 vCPUs, summing to 1.7 min.", "r²SCAN relaxation in a fixed cell, 6 runs (spin-polarised, cell with vacuum): from 64 s (12 atoms, 81 k-points, 5 steps) to 17 min (32 atoms, 49 k-points, 6 steps) on 16 vCPUs, summing to 56 min.", "r²SCAN single point, 9 runs (spin-polarised): from 80 s (12 atoms, 169 k-points, cell with vacuum) to 9.2 min (32 atoms, 91 k-points, cell with vacuum) on 16 vCPUs, summing to 41 min.", "r²SCAN single point, 2 runs (4 atoms, spin-polarised): 2.6 min (3,211 k-points) and 5.8 min (4,030 k-points) on 4 vCPUs (AMD EPYC).", "Together these used 27 vCPU-hours.", "These runs were for 6 cuts of its faces together."]}}